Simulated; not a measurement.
{"property": "capture of carriers at a defect's level", "host": "bixbyite Y₂O₃", "formula": "Y2O3", "space_group": "Ia-3", "defect": "Zr on a site of Y", "symbol": "Zr_Y", "level": "(+1/0)", "lies_on": "site 1 of Y's 2 kinds (6 O at a mean 2.28 Å in the crystal)", "series": ["Capture at the levels of Zr_Y in bixbyite Y₂O₃", "Capture at the (+1/0) level of Zr_Y in bixbyite Y₂O₃, alone and with a neighbouring defect", "Capture at the (+1/0) level of defects on a site of Y in bixbyite Y₂O₃", "Capture at the (+1/0) level of Zr on a cation's site, in several hosts"], "method": "Every value is calculated by DFT, and not measured, in our plane-wave PAW DFT code. Each is under its method's name: the screened hybrid HSE06; DD-r²SCAN, which is r²SCAN with a share of 1/ε∞ = 0.267 of unscreened exact exchange; the middle-range hybrid HISS; or plain r²SCAN, whose gap is too narrow. The cell has 160 sites, on r²SCAN's lattice, with one mean-value k-point and smooth cutoffs centred on 510 eV (HSE06 and HISS) and 540 eV (DD-r²SCAN and r²SCAN). Each charge's start came from a search of many sites, shapes and spins in r²SCAN and HSE06, on an earlier build. HSE06 relaxed those starts. To find two states that a downhill path joins, one charge's structure is then given the other charge and relaxed. Each method relaxed both states at those spins, and followed each along the line through the minima, with closed shells kept unpolarised. Lower electronic states were searched for at both minima's structures, and not at the other points. The points take a looser SCF tolerance than the default, which moved a test's energy by under 0.2 meV. Where the carrier leaves its orbital on the defect, the difference of the two curves is extended as a straight line. Levels have Kumagai and Oba's correction (Phys. Rev. B 89, 195205), and count from that method's own band edges. The ions beyond the cell are added, as a second vibration that a point charge displaces, to the relaxation energies, Huang–Rhys factors, light, barriers and cross-sections. Cross-sections follow Alkauskas, Yan and Van de Walle (Phys. Rev. B 90, 075202), on each method's anharmonic curves. All take HSE06's electron–phonon coupling with the bands within 26 meV of the edge, uncorrected for the cell's charge, and a point charge's Sommerfeld factor at HSE06's harmonic mean mass. That analysis is by our own code. There is no spin–orbit coupling, dispersion term, vibrational entropy or narrowing of the gap by vibrations.", "lab_check": {"result": "This kind missed most of the marks that were set before it was compared with measurements. Only its levels passed. The figures are HSE06's, mostly for Si, Ge and GaN, and no gate oxide or silicon nitride was checked.", "levels": "Passed in HSE06 and DD-r²SCAN, and missed in the other two. 55 of 57 were found, and missed by 0.13 eV on average (10% of the gap), and by up to 0.67. DD-r²SCAN's missed by 0.13, HISS's by 0.18 and r²SCAN's by 0.28. Differences within a host missed by 0.14 eV, which is 90% of their mean size, though those over 0.2 eV had the right sign in 93% of pairs. The only three in oxides (Ga₂O₃ and ZnO) were all about 0.4 eV too shallow (34 to 71% of their depth). HSE06's gaps of GaN and AlN are 8% too narrow, and the other hybrids' 5 to 16% too wide. Oxides' gaps may be further off.", "relaxation_energies": "Missed. 20 were too large by 0.17 eV on average (53% of the measured mean), as an offset and not a factor, and the other hybrids' were larger still. In GaN about 0.07 eV of that comes from how the measured ones are defined. Changes within a host were good to 28%, and those over 0.1 eV had the right sign in 96% of pairs. Ten phonon energies were 37% too low, largely as they leave out the ions beyond the cell.", "light": "Missed. All 16 energies were too low, by 0.45 eV on average (17%; DD-r²SCAN's missed by 12% and HISS's by 11%) and by up to 1.3 in ZnO, though changes over 0.2 eV within a host all had the right sign. Ten widths in GaN were within 11% on average, but their order was unreliable.", "cross_sections": "Missed badly. 30 of 44 got a value. The 16 that release under three times their relaxation energy were off by a median factor of 10, and by up to 10⁵. The other 14 were off by a median factor of about 6,000, and by up to 10¹⁰ or more, nearly all too low, as were all 7 at attractive centres.", "barriers": "Missed. The cross-sections' own had a value for only 11, which missed by 0.02 eV on average, or as much as their size. Of the 16 classical barriers on the curves, 8 were under 0.1 eV, and the rest were 0.12 to 2.3 eV. So a high barrier or a small cross-section here doesn't show that the real capture is slow."}, "known_error": "A random sample, of 69 levels of 25 defects, was repeated in HSE06 in a cell about twice as large, at one k-point. In gaps over 2 eV the levels moved by 0.3% of the gap on average, the relaxation energies by 1.5% of their mean and the barriers by 5% of theirs. In narrower gaps those were 1.3%, 7% and 27%, the last mostly in a few cases. Cross-sections typically moved under twofold, but at worst by over 10⁵ (in Ge). By the later, fuller set of those repeats, about one in nine distances between the minima, and one in seven Huang–Rhys factors, moved by 10% or more. Searching 26 crossings in all coordinates changed their barriers by about 20% of their mean, and lowered 5 by over 0.1 eV. In a small cell, VASP's HSE06 repeated 172 sums of the two relaxation energies to 0.3% of their mean in the wider gaps, and to 0.5% in the narrower. In one more it ended in another electronic state, and was 55% higher. A barrier that rests on an extended curve is rough. Searching 61 defects again, with three times the random moves, found a lower state at 7 of their 183 stable charges (4%).", "definitions": "Q is the mass-weighted distance along the straight line from the higher charge's minimum (x = 0) to the lower's (x = 1). A charge's relaxation energy is its energy at the other's structure above its own minimum. Its phonon energy is from the cell's curvature along Q about that minimum, and its Huang–Rhys factor counts the phonons in its relaxation. A barrier on the curves is the least classical energy at which the two states meet, with the carrier at its band's edge. Tunnelling or a crossing off the line can make a real activation energy far lower, and a repulsive centre's field adds to it. Marcus's is (released − λ)²/4λ, for the mean relaxation energy λ, where the two are within twofold. A capture is inverted if it releases more than the final charge's relaxation energy. Light's energies are vertical ones, between the level and that band's edge. They're given where they lie in the gap and both charges keep the carrier on the defect, and don't show that it glows. A width is at half height, for a Gaussian. It takes one vibration along the line for all those in the cell, and so is narrower than they would give wherever soft and stiff ones both take part. A cross-section is for direct capture by many phonons alone, into one final structure, and is the coefficient over √(3kT/m), with the density-of-states mass. It leaves out capture through excited or hydrogen-like states, other vibrations, Auger capture and light, so a real one can be far larger. The carrier is taken to be in its band, though many oxides trap holes by themselves. A host's atom between the sites, with an empty site beside it, has sometimes just swung aside by about 1 Å, with its bonds whole. A small v is a vacancy.", "notes_with_values_in_HSE06_unless_they_name_another_method": ["In this host HSE06 traps a hole with no defect, about 0.13 eV from its band's edge. So a defect binds one only by as much as its level is deeper than that.", "Some of these results are doubtful; see the notes after them."], "band_gap_eV": {"HSE06": 5.66, "DD-r²SCAN": 6.82, "HISS": 6.42, "r²SCAN": 4.67}, "level_above_valence_band_eV": {"HSE06": 5.07, "DD-r²SCAN": 5.79, "HISS": 5.73, "r²SCAN": 4.26}, "distance_between_the_minima_u½Å": {"HSE06": 2.41, "DD-r²SCAN": 2.28, "HISS": 1.8, "r²SCAN": 2.43}, "longest_move_of_an_atom_Å": {"HSE06": 0.16, "DD-r²SCAN": 0.15, "HISS": 0.14, "r²SCAN": 0.17}, "part_of_each_relaxation_energy_from_ions_beyond_the_cell_eV": 0.29, "states": [{"charge": 1, "net_spin_μB": 0, "structure_in_HSE06": "One Zr lies on a 6-fold site of Y, with 6 O at 2.13 Å.", "relaxation_energy_eV": {"HSE06": 1.26, "DD-r²SCAN": 1.29, "HISS": 1.23, "r²SCAN": 1.2}, "phonon_energy_meV": {"HSE06": 38, "DD-r²SCAN": 41, "HISS": 50, "r²SCAN": 36}, "Huang_Rhys_factor": {"HSE06": 30.0, "DD-r²SCAN": 29.0, "HISS": 23.0, "r²SCAN": 29.0}}, {"charge": 0, "net_spin_μB": 1, "structure_in_HSE06": "One Zr lies on a 6-fold site of Y, with 6 O at 2.17 to 2.25 Å.", "relaxation_is_a_rough_one_from_an_extended_curve_in": "HSE06, DD-r²SCAN, HISS and r²SCAN", "relaxation_energy_eV": {"HSE06": 1.04, "DD-r²SCAN": 1.17, "HISS": 1.15, "r²SCAN": 1.06}, "phonon_energy_meV": {"HSE06": 36, "DD-r²SCAN": 39, "HISS": 48, "r²SCAN": 34}, "Huang_Rhys_factor": {"HSE06": 25.0, "DD-r²SCAN": 26.0, "HISS": 22.0, "r²SCAN": 26.0}}], "electron_capture": {"reaction": "Zr_Y(+1) + e⁻ → Zr_Y(0)", "centre": "attractive", "energy_released_eV": {"HSE06": 0.58, "DD-r²SCAN": 1.03, "HISS": 0.69, "r²SCAN": 0.41}, "barrier_rests_on_an_extended_curve_in": "HSE06, DD-r²SCAN, HISS and r²SCAN", "barrier_on_the_curves_eV": {"HSE06": 0.06, "DD-r²SCAN": 0.0, "HISS": 0.05}, "Marcus's_barrier_eV": {"HSE06": 0.07, "DD-r²SCAN": 0.01, "HISS": 0.05, "r²SCAN": 0.12}, "absorbed_light_that_frees_the_carrier_eV": {"HSE06": 1.84, "DD-r²SCAN": 2.32, "HISS": 1.92, "r²SCAN": 1.61}, "doubts_on_the_cross_section": "A value over 8.2e-14 cm² passes what s-wave scattering allows at 300 K, so it only shows that the capture is very fast.", "direct_multiphonon_cross_section_at_300_K_cm²": {"HSE06": 6.7e-14, "DD-r²SCAN": 4.4e-13, "HISS": 5.3e-14, "r²SCAN": 1.1e-14}, "its_range_among_the_hybrids_in_decades": 0.9, "in_HSE06": {"coupling_eV_per_u½Å": 0.073, "coupling_taken_at": "Zr_Y(0)", "Sommerfeld_factor_at_300_K": 9.2, "coefficient_at_300_K_cm³_per_s": 1.1e-06, "cross_section_cm²": {"150 K": 8e-14, "450 K": 6.2e-14}, "its_activation_energy_near_300_K_eV": 0.0}}, "hole_capture": {"reaction": "Zr_Y(0) + h⁺ → Zr_Y(+1)", "centre": "neutral", "energy_released_eV": {"HSE06": 5.07, "DD-r²SCAN": 5.79, "HISS": 5.73, "r²SCAN": 4.26}, "barrier_on_the_curves_eV": {"HSE06": "over 2.5", "DD-r²SCAN": "over 2.5", "HISS": "over 2.5"}, "Marcus's_barrier_eV": {"HSE06": "over 2.5", "DD-r²SCAN": "over 2.5", "HISS": "over 2.5", "r²SCAN": 2.17}, "emitted_light_eV": {"HSE06": 3.82, "DD-r²SCAN": 4.49, "HISS": 4.5, "r²SCAN": 3.06}, "its_width_at_0_K_eV": {"HSE06": 0.57, "DD-r²SCAN": 0.59, "HISS": 0.61, "r²SCAN": 0.55}, "doubts_on_the_cross_section": "In HSE06 the capture releases over three times its relaxation energy, where one vibration gives far too little, and other routes usually take over.", "direct_multiphonon_cross_section_at_300_K_cm²": {"HSE06": "under 1e-24", "DD-r²SCAN": "under 1e-24", "HISS": "under 1e-24", "r²SCAN": "under 1e-24"}, "in_HSE06": {"coupling_eV_per_u½Å": 0.0078, "coupling_taken_at": "Zr_Y(0)", "Sommerfeld_factor_at_300_K": 1.0}}, "agreement_between_methods": {"the_level_lies": {"in the gap's upper half": "HSE06, DD-r²SCAN, HISS and r²SCAN"}, "the_lower_barrier_on_the_curves_is": {"the electron's": "HSE06, DD-r²SCAN, HISS and r²SCAN"}, "the_electron's_capture_is": {"not inverted": "HSE06, DD-r²SCAN, HISS and r²SCAN"}, "the_hole's_capture_is": {"inverted": "HSE06, DD-r²SCAN, HISS and r²SCAN"}, "range_of_λ_among_the_hybrids_as_percent_of_its_mean": 7}, "atoms_in_HSE06": {"orbital_that_takes_the_carrier": "By Löwdin's projections at x = 0.5 and one k-point, which can make like atoms differ, it has 56% on Zr1 (mostly d), 6% on Y6 (mostly d), 6% on Y5 (mostly d) and 6% on Y4 (mostly d), and 2% on the half of the atoms that is furthest from the defect.", "bonds_and_near_distances_that_change_most_Å_from_+1_to_0": ["O4–Zr1 2.134 → 2.249", "O5–Zr1 2.134 → 2.249", "O6–Zr1 2.134 → 2.249", "Y1–O1 2.342 → 2.258", "O2–Y2 2.342 → 2.257", "Y3–O3 2.342 → 2.258"], "columns": "atom | place at x = 0, in Å from the defect's middle | move to x = 1, in Å | moments at x = 0 and 1, in μB | Bader charges likewise", "nearest_atoms": ["Zr1 | 0.00 0.00 0.00 | -0.10 -0.10 -0.10 | 0.00 0.50 | 2.71 2.27", "O1 | -1.32 0.92 -1.40 | -0.03 0.13 -0.04 | 0.00 0.03 | -1.46 -1.48", "O2 | 0.92 -1.40 -1.32 | 0.13 -0.04 -0.03 | 0.00 0.03 | -1.46 -1.48", "O3 | -1.40 -1.32 0.92 | -0.04 -0.03 0.13 | 0.00 0.03 | -1.46 -1.48", "O4 | 1.40 1.32 -0.92 | 0.00 0.00 -0.08 | 0.00 0.01 | -1.46 -1.48", "O5 | -0.92 1.40 1.32 | -0.08 0.00 0.00 | 0.00 0.01 | -1.46 -1.48", "O6 | 1.32 -0.92 1.40 | 0.00 -0.08 0.00 | 0.00 0.01 | -1.46 -1.48", "Y1 | -0.01 2.65 -2.29 | 0.01 0.01 -0.01 | 0.00 0.01 | 2.23 2.23", "Y2 | 2.65 -2.29 -0.01 | 0.01 -0.01 0.01 | 0.00 0.01 | 2.23 2.23", "Y3 | -2.29 -0.01 2.65 | -0.01 0.01 0.01 | 0.00 0.01 | 2.23 2.23", "Y4 | -0.03 -2.65 -3.00 | -0.02 0.04 0.04 | 0.00 0.08 | 2.23 2.21", "Y5 | -3.00 -0.03 -2.65 | 0.04 -0.02 0.04 | 0.00 0.08 | 2.23 2.21", "Y6 | -2.65 -3.00 -0.03 | 0.04 0.04 -0.02 | 0.00 0.08 | 2.23 2.21"]}, "curves_in_HSE06": {"columns": "x | Q in u½Å | the cell's energy in eV above its own minimum, of Zr_Y(+1) | of Zr_Y(0). Brackets mark a point that the curve leaves out, as one charge's electrons are changing their state there or before it, and a dash one that wasn't obtained.", "points": ["-1.61 | -3.86 | 2.607 | (3.169)", "-1.19 | -2.85 | 1.404 | (1.989)", "-0.78 | -1.88 | 0.603 | (1.205)", "-0.38 | -0.91 | 0.142 | (0.756)", "0.00 | 0.00 | 0.000 | (0.605)", "0.25 | 0.60 | 0.061 | 0.444", "0.50 | 1.20 | 0.243 | 0.212", "0.75 | 1.80 | 0.544 | 0.055", "1.00 | 2.41 | 0.964 | 0.000", "1.40 | 3.37 | 1.882 | 0.149", "1.80 | 4.34 | 3.091 | 0.606", "2.21 | 5.33 | 4.621 | 1.402", "2.65 | 6.37 | 6.527 | 2.599"]}, "host_crystal": {"primitive_cell_Å": ["5.3045 5.3045 5.3045", "5.3045 -5.3045 -5.3045", "-5.3045 5.3045 -5.3045"], "supercell_matrix": [[-1, 1, 0], [0, -1, 1], [1, 2, 1]], "nearest_image_Å": 15, "means_over_directions_in_r²SCAN": {"optical_permittivity": 3.75, "static_permittivity": 12.8, "mean_longitudinal_optical_phonon_meV": 74}, "masses_of_one_band_and_valley_in_HSE06": {"electron": {"density_of_states": 0.52, "harmonic_mean": 0.52}, "hole": {"density_of_states": 2.9, "harmonic_mean": 2.5}}}, "notes_on_the_results": {"notes_with_values_in_HSE06_unless_they_name_another_method": ["This Zr_Y(+1) lies 0.05 eV above the lowest that was found at that charge, which lies on site 2 of Y's 2 kinds (6 O at a mean 2.28 Å in the crystal). The level between the two charges' lowest states, which needs a change of site, is at 5.12 eV from the valence band's edge."]}, "run_times": ["HSE06 relaxation and search for lower electronic states in our DFT code, 3 runs (160 atoms): 33 to 57 s each on one H100.", "HSE06 in our DFT code: both charges' relaxations, the points of both curves, and the searches for lower electronic states (160 atoms): 285 s on one H100.", "HSE06 relaxation of the perfect supercell, and band edges in the primitive cell, in our DFT code (160 atoms): 20 s on one H200.", "HSE06 electron–phonon couplings with the band edges in our DFT code (160 atoms): 208 s on one H100.", "DD-r²SCAN in our DFT code: both charges' relaxations, the points of both curves, and the searches for lower electronic states (160 atoms): 333 s on one H100.", "DD-r²SCAN relaxation of the perfect supercell, and band edges in the primitive cell, in our DFT code (160 atoms): 20 s on one H200.", "HISS in our DFT code: both charges' relaxations, the points of both curves, and the searches for lower electronic states (160 atoms): 302 s on one H100.", "HISS relaxation of the perfect supercell, and band edges in the primitive cell, in our DFT code (160 atoms): 37 s on one H200.", "r²SCAN in our DFT code: both charges' relaxations, the points of both curves, and the searches for lower electronic states (160 atoms): 1,193 s on 32 vCPUs (Intel Xeon 6975P-C).", "r²SCAN relaxation of the perfect supercell, and band edges in the primitive cell, in our DFT code (160 atoms): 18 s on 32 vCPUs (AMD EPYC)."]}